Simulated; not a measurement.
{"material": "Ni(111) on YPO₄(100) (zircon structure)", "family": "metal films on oxides and halides", "design": {"metal": "Ni(111)", "substrate": "YPO4(100)"}, "interface": "Ni(111) on YPO₄(100) (zircon structure)", "metal_structure": "fcc", "model": "A clean film on a clean face, at 0 K. It is strained to a common cell with at least six of its atoms to a layer, and never to a smaller one or a multiple of that, even where the two lattices match, so it usually meets the face at many different sites. The work of adhesion is the work to part them, or twice the metal's surface energy if that is less. The contact angle follows from it by the Young–Dupré equation.", "method": "r²SCAN+rVV10 with PAW at 450 eV, in the DFT code. The learned potential PET-MAD searched for the face's reconstruction and the film's placing, and DFT relaxed the lowest that it found, with the ceramic's lower half held and the film's outer layers rigid. There is no dipole correction. Each material's crystal and surface energy, and an insulator's band edges, were calculated once beforehand, and aren't among this design's timed runs.", "check_against_measurements": {"summary": "The work of adhesion was compared with published wetting, mostly read at second hand (Harding 1970, Ogino 1973, Li 1992, Gladkikh 2015, and others). Nearly all is of liquid drops, whose works were divided by 0.78, the median ratio of the liquids' measured tensions to the calculated surface energies. On 46 pairs, changes were 0.73 J/m² off, against 0.84 for predicting none, but changes of substrate alone were no better than predicting none, and Fe, Co and Ni on silica came out about 1 J/m² too low. So the least change is supported only for a change of metal. A single contact angle, fitted to all pairs, does better, at 0.60. Pairs that reacted in the laboratory were left out, though some are allowed here, such as Ti on MgO. The angle was not scored, and the height and the barrier are unchecked. Three pairs that were found later, on Y₂O₃ and BaTiO₃, were missed by 0.4 to 0.6 J/m², and leave those figures nearly as they are. Only 16 of the listed crystals were compared, so the rest are unchecked, as are films of Sb, Bi and compounds.", "properties": {"work of adhesion": {"bar": "missed, with an error in a change of 0.73 J/m² where at most 0.45 was allowed, and 73% of signs right where 80% were needed", "least_change_taken_as_resolved": "0.8 J/m²"}}, "failed": {"a work of adhesion's change between two substrates": "an error in a change of 0.68 J/m², against a bar of 0.45 and 0.60 for predicting no change"}}, "warnings": ["The pair was screened for reactions by a potential with no spin, which can miss this metal's."], "work_of_adhesion_J_per_m2": 0.95, "work_to_part_J_per_m2": 0.95, "work_to_part_before_sides_relax_J_per_m2": 1.18, "work_to_part_by_PET_MAD_J_per_m2": 0.64, "given_back_as_sides_relax_J_per_m2": {"film": 0.04, "ceramic": 0.19}, "contact_angle_degrees": 128, "metal_surface_energy_J_per_m2": 2.47, "ceramic_surface_energy_mean_of_both_faces_J_per_m2": 0.93, "first_layer_above_highest_ceramic_atom_angstrom": 1.89, "first_layer_to_nearest_ceramic_atom": {"Ni–O": {"least_angstrom": 1.96, "mean_angstrom": 2.73, "film_atoms": 23, "film_atoms_near_the_least": 6, "near_means_within_angstrom": 0.35}, "Ni–P": {"least_angstrom": 3.19, "mean_angstrom": 3.65, "film_atoms": 23, "film_atoms_near_the_least": 12, "near_means_within_angstrom": 0.35}, "Ni–Y": {"least_angstrom": 3.13, "mean_angstrom": 3.65, "film_atoms": 23, "film_atoms_near_the_least": 8, "near_means_within_angstrom": 0.35}}, "in_the_top_angstrom_of_a_cell_of_the_bare_face": "2 O", "area_angstrom2": 124.2, "film_principal_strains": [0.0593, -0.0205], "angle_as_laid_between_film_shortest_in_plane_bond_and_face_shortest_repeat_degrees": 20.8, "k_mesh": [3, 2, 1], "electron_barrier_with_HSE06_edges_eV": 3.73, "ceramic_HSE06_gap_on_its_mesh_eV": 7.91, "barrier_range_over_the_middle_atoms_eV": 0.15, "barrier_definition": "The bulk's HSE06 conduction edge, lined up on the electrostatic potential at the slab's middle atoms, less the slab's r²SCAN+rVV10 Fermi level. The range is the span of those atoms' line-ups. That span is between single sites of a thin, relaxed slab, and isn't the mean's error. In 173 test designs the innermost atoms alone moved the mean by at most about 0.25 eV.", "bulk_HSE06_and_r2SCAN_edges_seconds_on_16_CPUs": 46, "crystals": ["YPO₄ is indexed in I41/amd, with a = 6.876 Å, c = 6.019 Å, as DFT relaxed it. It started from the Crystallography Open Database's entry 1530427, which PET-MAD relaxed first."], "structure_relaxed_by_PET_MAD": {"cell_angstrom": [[6.019, 6.876, 0.0], [-12.038, 6.876, 0.0], [0.0, 0.0, 28.067]], "elements": ["O", "O", "O", "O", "O", "O", "P", "P", "P", "O", "O", "O", "O", "O", "O", "O", "O", "O", "Y", "Y", "Y", "Y", "Y", "Y", "P", "P", "P", "O", "O", "O", "O", "O", "O", "O", "O", "O", "O", "O", "O", "O", "O", "O", "P", "P", "P", "O", "O", "O", "O", "O", "O", "O", "O", "O", "Y", "Y", "Y", "Y", "Y", "Y", "P", "P", "P", "O", "O", "O", "O", "O", "O", "O", "O", "O", "O", "O", "O", "O", "O", "O", "P", "P", "P", "O", "O", "O", "O", "O", "O", "O", "O", "O", "Y", "Y", "Y", "Y", "Y", "Y", "P", "P", "P", "O", "O", "O", "O", "O", "O", "O", "O", "O", "Ni", "Ni", "Ni", "Ni", "Ni", "Ni", "Ni", "Ni", "Ni", "Ni", "Ni", "Ni", "Ni", "Ni", "Ni", "Ni", "Ni", "Ni", "Ni", "Ni", "Ni", "Ni", "Ni", "Ni", "Ni", "Ni", "Ni", "Ni", "Ni", "Ni", "Ni", "Ni", "Ni", "Ni", "Ni", "Ni", "Ni", "Ni", "Ni", "Ni", "Ni", "Ni", "Ni", "Ni", "Ni", "Ni", "Ni", "Ni", "Ni", "Ni", "Ni", "Ni", "Ni", "Ni", "Ni", "Ni", "Ni", "Ni", "Ni", "Ni", "Ni", "Ni", "Ni", "Ni", "Ni", "Ni", "Ni", "Ni", "Ni", "Ni", "Ni", "Ni", "Ni", "Ni", "Ni", "Ni", "Ni", "Ni", "Ni", "Ni", "Ni", "Ni", "Ni", "Ni", "Ni", "Ni", "Ni", "Ni", "Ni", "Ni", "Ni", "Ni"], "positions_angstrom": [[-2.498, 10.314, 5.5], [-8.517, 10.314, 5.5], [-2.498, 3.437, 5.5], [-2.018, 6.876, 5.5], [-8.037, 6.876, 5.5], [4.0, 6.876, 5.5], [-1.488, 10.315, 6.621], [-7.507, 10.315, 6.621], [-1.488, 3.439, 6.621], [-4.031, 8.064, 6.608], [-10.05, 8.064, 6.608], [1.987, 8.064, 6.608], [-0.482, 9.127, 6.607], [-6.501, 9.127, 6.607], [-0.482, 2.251, 6.607], [-6.502, 4.627, 6.606], [-6.502, 11.503, 6.606], [-0.484, 4.627, 6.606], [-4.421, 10.315, 6.745], [1.598, 3.438, 6.745], [-4.421, 3.438, 6.745], [-6.113, 6.877, 6.743], [5.924, 6.877, 6.743], [-0.094, 6.877, 6.743], [-3.027, 6.876, 6.622], [-9.046, 6.876, 6.622], [2.992, 6.876, 6.622], [-4.032, 12.565, 6.609], [1.987, 5.688, 6.609], [-4.032, 5.688, 6.609], [-2.133, 6.876, 7.91], [-8.152, 6.876, 7.91], [3.885, 6.876, 7.91], [-2.38, 10.314, 7.911], [-8.399, 10.314, 7.911], [-2.38, 3.438, 7.911], [-5.48, 6.876, 8.936], [-11.499, 6.876, 8.936], [0.538, 6.876, 8.936], [-5.053, 10.316, 8.935], [0.966, 3.439, 8.935], [-5.053, 3.439, 8.935], [-4.514, 6.876, 10.14], [-10.533, 6.876, 10.14], [1.505, 6.876, 10.14], [-6.978, 4.644, 10.14], [-6.978, 11.52, 10.14], [-0.959, 4.644, 10.14], [-9.574, 5.671, 10.14], [2.463, 5.671, 10.14], [-3.556, 5.671, 10.14], [-3.556, 8.082, 10.14], [-9.574, 8.082, 10.14], [2.463, 8.082, 10.14], [-1.505, 6.876, 10.14], [-7.524, 6.876, 10.14], [4.514, 6.876, 10.14], [-3.009, 10.315, 10.14], [3.009, 3.438, 10.14], [-3.009, 3.438, 10.14], [-6.019, 10.315, 10.14], [-0.0, 3.438, 10.14], [-6.019, 3.438, 10.14], [-0.959, 9.109, 10.14], [-6.978, 9.109, 10.14], [-0.959, 2.233, 10.14], [-5.067, 10.322, 11.367], [0.952, 3.444, 11.365], [-5.059, 3.451, 11.355], [-5.465, 6.874, 11.365], [-11.485, 6.871, 11.367], [0.544, 6.864, 11.354], [-2.472, 10.352, 12.412], [-8.451, 10.34, 12.372], [-2.435, 3.455, 12.366], [-2.08, 6.877, 12.37], [-8.102, 6.867, 12.374], [3.972, 6.854, 12.403], [-1.455, 10.306, 13.562], [-7.485, 10.305, 13.563], [-1.49, 3.44, 13.576], [-3.986, 8.089, 13.606], [-10.048, 8.088, 13.554], [1.989, 8.096, 13.474], [-0.49, 9.115, 13.489], [-6.504, 9.12, 13.554], [-0.522, 2.244, 13.596], [-6.533, 4.648, 13.588], [-6.542, 11.52, 13.646], [-0.533, 4.644, 13.617], [-4.475, 10.322, 13.658], [1.526, 3.445, 13.608], [-4.487, 3.45, 13.581], [-6.041, 6.888, 13.61], [5.977, 6.887, 13.651], [-0.027, 6.883, 13.579], [-3.021, 6.89, 13.583], [-9.068, 6.902, 13.566], [2.959, 6.911, 13.556], [-3.995, 12.565, 13.647], [2.022, 5.689, 13.597], [-3.981, 5.689, 13.622], [-2.016, 6.912, 14.746], [-8.079, 6.968, 14.742], [3.857, 7.018, 14.802], [-2.345, 10.224, 14.818], [-8.475, 10.24, 14.738], [-2.492, 3.414, 14.74], [3.15, 7.659, 16.602], [2.901, 10.104, 16.589], [0.513, 11.01, 16.668], [-1.838, 11.916, 16.739], [-4.265, 12.785, 16.681], [5.535, 6.827, 16.724], [4.993, 11.612, 16.73], [2.513, 12.49, 16.738], [0.252, 13.4, 16.703], [-2.12, 14.277, 16.614], [-4.502, 15.189, 16.656], [5.295, 9.22, 16.712], [7.006, 13.098, 16.67], [4.619, 14.002, 16.594], [2.242, 14.884, 16.722], [0.002, 15.793, 16.648], [-2.368, 16.712, 16.614], [7.267, 10.712, 16.705], [0.773, 8.612, 16.614], [-1.616, 9.557, 16.6], [1.979, 17.275, 16.724], [-0.258, 18.195, 16.681], [9.365, 12.19, 16.75], [4.071, 6.589, 18.637], [3.803, 8.97, 18.59], [1.491, 9.883, 18.561], [-0.897, 10.766, 18.626], [-3.266, 11.674, 18.632], [-5.612, 12.567, 18.637], [5.897, 10.486, 18.655], [3.539, 11.367, 18.623], [1.171, 12.266, 18.645], [-1.178, 13.171, 18.631], [-3.509, 14.069, 18.601], [6.181, 8.094, 18.64], [7.976, 11.984, 18.64], [5.626, 12.901, 18.612], [3.279, 13.768, 18.629], [0.905, 14.668, 18.64], [-1.459, 15.552, 18.568], [8.272, 9.586, 18.599], [1.734, 7.507, 18.574], [5.362, 15.271, 18.534], [3.029, 16.16, 18.619], [0.646, 17.047, 18.633], [-1.694, 17.942, 18.626], [5.014, 5.472, 20.566], [4.752, 7.864, 20.566], [2.397, 8.761, 20.566], [0.042, 9.658, 20.566], [-2.313, 10.555, 20.566], [-4.668, 11.452, 20.566], [6.846, 9.359, 20.566], [4.491, 10.256, 20.566], [2.135, 11.153, 20.566], [-0.22, 12.05, 20.566], [-2.575, 12.947, 20.566], [-4.93, 13.844, 20.566], [8.939, 10.854, 20.566], [6.584, 11.751, 20.566], [4.229, 12.648, 20.566], [1.874, 13.545, 20.566], [-0.481, 14.442, 20.566], [-2.837, 15.339, 20.566], [8.678, 13.246, 20.566], [6.322, 14.143, 20.566], [3.967, 15.04, 20.566], [1.612, 15.936, 20.566], [-0.743, 16.833, 20.566], [3.27, 7.665, 22.567], [3.008, 10.057, 22.567], [0.653, 10.954, 22.567], [-1.703, 11.85, 22.567], [-4.058, 12.748, 22.567], [5.625, 6.768, 22.567], [5.101, 11.552, 22.567], [2.746, 12.448, 22.567], [0.391, 13.345, 22.567], [-1.964, 14.242, 22.567], [-4.32, 15.139, 22.567], [5.363, 9.16, 22.567], [7.195, 13.046, 22.567], [4.84, 13.943, 22.567], [2.484, 14.84, 22.567], [0.129, 15.737, 22.567], [-2.226, 16.634, 22.567], [7.456, 10.655, 22.567], [0.914, 8.562, 22.567], [-1.441, 9.459, 22.567], [2.223, 17.232, 22.567], [-0.132, 18.129, 22.567], [9.55, 12.15, 22.567]]}, "structure_relaxed_by_DFT": {"cell_angstrom": [[6.019, 6.876, 0.0], [-12.038, 6.876, 0.0], [0.0, 0.0, 28.067]], "elements": ["O", "O", "O", "O", "O", "O", "P", "P", "P", "O", "O", "O", "O", "O", "O", "O", "O", "O", "Y", "Y", "Y", "Y", "Y", "Y", "P", "P", "P", "O", "O", "O", "O", "O", "O", "O", "O", "O", "O", "O", "O", "O", "O", "O", "P", "P", "P", "O", "O", "O", "O", "O", "O", "O", "O", "O", "Y", "Y", "Y", "Y", "Y", "Y", "P", "P", "P", "O", "O", "O", "O", "O", "O", "O", "O", "O", "O", "O", "O", "O", "O", "O", "P", "P", "P", "O", "O", "O", "O", "O", "O", "O", "O", "O", "Y", "Y", "Y", "Y", "Y", "Y", "P", "P", "P", "O", "O", "O", "O", "O", "O", "O", "O", "O", "Ni", "Ni", "Ni", "Ni", "Ni", "Ni", "Ni", "Ni", "Ni", "Ni", "Ni", "Ni", "Ni", "Ni", "Ni", "Ni", "Ni", "Ni", "Ni", "Ni", "Ni", "Ni", "Ni", "Ni", "Ni", "Ni", "Ni", "Ni", "Ni", "Ni", "Ni", "Ni", "Ni", "Ni", "Ni", "Ni", "Ni", "Ni", "Ni", "Ni", "Ni", "Ni", "Ni", "Ni", "Ni", "Ni", "Ni", "Ni", "Ni", "Ni", "Ni", "Ni", "Ni", "Ni", "Ni", "Ni", "Ni", "Ni", "Ni", "Ni", "Ni", "Ni", "Ni", "Ni", "Ni", "Ni", "Ni", "Ni", "Ni", "Ni", "Ni", "Ni", "Ni", "Ni", "Ni", "Ni", "Ni", "Ni", "Ni", "Ni", "Ni", "Ni", "Ni", "Ni", "Ni", "Ni", "Ni", "Ni", "Ni", "Ni", "Ni", "Ni"], "positions_angstrom": [[-2.498, 10.314, 5.5], [-8.517, 10.314, 5.5], [-2.498, 3.437, 5.5], [-2.018, 6.876, 5.5], [-8.037, 6.876, 5.5], [4.0, 6.876, 5.5], [-1.488, 10.315, 6.621], [-7.507, 10.315, 6.621], [-1.488, 3.439, 6.621], [-4.031, 8.064, 6.608], [-10.05, 8.064, 6.608], [1.987, 8.064, 6.608], [-0.482, 9.127, 6.607], [-6.501, 9.127, 6.607], [-0.482, 2.251, 6.607], [-6.502, 4.627, 6.606], [-6.502, 11.503, 6.606], [-0.484, 4.627, 6.606], [-4.421, 10.315, 6.745], [1.598, 3.438, 6.745], [-4.421, 3.438, 6.745], [-6.113, 6.877, 6.743], [5.924, 6.877, 6.743], [-0.094, 6.877, 6.743], [-3.027, 6.876, 6.622], [-9.046, 6.876, 6.622], [2.992, 6.876, 6.622], [-4.032, 12.565, 6.609], [1.987, 5.688, 6.609], [-4.032, 5.688, 6.609], [-2.133, 6.876, 7.91], [-8.152, 6.876, 7.91], [3.885, 6.876, 7.91], [-2.38, 10.314, 7.911], [-8.399, 10.314, 7.911], [-2.38, 3.438, 7.911], [-5.48, 6.876, 8.936], [-11.499, 6.876, 8.936], [0.538, 6.876, 8.936], [-5.053, 10.316, 8.935], [0.966, 3.439, 8.935], [-5.053, 3.439, 8.935], [-4.514, 6.876, 10.14], [-10.533, 6.876, 10.14], [1.505, 6.876, 10.14], [-6.978, 4.644, 10.14], [-6.978, 11.52, 10.14], [-0.959, 4.644, 10.14], [-9.574, 5.671, 10.14], [2.463, 5.671, 10.14], [-3.556, 5.671, 10.14], [-3.556, 8.082, 10.14], [-9.574, 8.082, 10.14], [2.463, 8.082, 10.14], [-1.505, 6.876, 10.14], [-7.524, 6.876, 10.14], [4.514, 6.876, 10.14], [-3.009, 10.315, 10.14], [3.009, 3.438, 10.14], [-3.009, 3.438, 10.14], [-6.019, 10.315, 10.14], [0.0, 3.438, 10.14], [-6.019, 3.438, 10.14], [-0.959, 9.109, 10.14], [-6.978, 9.109, 10.14], [-0.959, 2.233, 10.14], [-5.058, 10.322, 11.352], [0.959, 3.44, 11.352], [-5.053, 3.446, 11.343], [-5.472, 6.877, 11.352], [-11.493, 6.87, 11.352], [0.538, 6.869, 11.342], [-2.477, 10.344, 12.384], [-8.455, 10.336, 12.346], [-2.449, 3.443, 12.34], [-2.066, 6.885, 12.342], [-8.098, 6.868, 12.344], [3.976, 6.857, 12.375], [-1.457, 10.312, 13.535], [-7.486, 10.299, 13.537], [-1.493, 3.44, 13.543], [-3.982, 8.09, 13.571], [-10.052, 8.09, 13.517], [1.994, 8.095, 13.456], [-0.5, 9.114, 13.472], [-6.502, 9.115, 13.521], [-0.53, 2.24, 13.568], [-6.529, 4.648, 13.534], [-6.539, 11.515, 13.609], [-0.535, 4.643, 13.564], [-4.47, 10.322, 13.632], [1.529, 3.449, 13.619], [-4.487, 3.448, 13.582], [-6.045, 6.88, 13.62], [5.971, 6.884, 13.63], [-0.031, 6.882, 13.582], [-3.021, 6.888, 13.546], [-9.07, 6.905, 13.533], [2.956, 6.901, 13.526], [-3.998, 12.566, 13.604], [2.013, 5.685, 13.542], [-3.98, 5.686, 13.564], [-2.035, 6.89, 14.722], [-8.09, 6.964, 14.711], [3.852, 6.968, 14.776], [-2.348, 10.267, 14.793], [-8.467, 10.239, 14.714], [-2.48, 3.435, 14.718], [3.17, 7.662, 16.62], [2.91, 10.09, 16.606], [0.542, 10.995, 16.684], [-1.816, 11.89, 16.721], [-4.243, 12.771, 16.701], [5.554, 6.812, 16.747], [5.015, 11.588, 16.724], [2.54, 12.48, 16.73], [0.268, 13.383, 16.726], [-2.106, 14.257, 16.629], [-4.482, 15.178, 16.688], [5.307, 9.198, 16.722], [7.02, 13.085, 16.687], [4.641, 13.974, 16.61], [2.259, 14.874, 16.726], [0.006, 15.776, 16.692], [-2.358, 16.689, 16.633], [7.287, 10.7, 16.724], [0.775, 8.602, 16.648], [-1.599, 9.523, 16.625], [1.995, 17.262, 16.729], [-0.247, 18.182, 16.702], [9.394, 12.179, 16.739], [4.076, 6.59, 18.664], [3.801, 8.976, 18.625], [1.481, 9.872, 18.599], [-0.884, 10.764, 18.654], [-3.245, 11.673, 18.654], [-5.603, 12.57, 18.669], [5.895, 10.481, 18.68], [3.541, 11.374, 18.646], [1.191, 12.258, 18.666], [-1.171, 13.162, 18.65], [-3.502, 14.069, 18.633], [6.178, 8.092, 18.671], [7.992, 11.981, 18.659], [5.638, 12.888, 18.639], [3.292, 13.773, 18.652], [0.925, 14.658, 18.668], [-1.445, 15.55, 18.618], [8.273, 9.584, 18.634], [1.736, 7.496, 18.61], [5.375, 15.262, 18.588], [3.043, 16.161, 18.644], [0.669, 17.046, 18.653], [-1.69, 17.942, 18.653], [5.01, 5.478, 20.616], [4.748, 7.87, 20.616], [2.393, 8.767, 20.616], [0.038, 9.664, 20.616], [-2.318, 10.561, 20.616], [-4.673, 11.458, 20.616], [6.841, 9.365, 20.616], [4.486, 10.262, 20.616], [2.131, 11.159, 20.616], [-0.224, 12.056, 20.616], [-2.579, 12.953, 20.616], [-4.934, 13.85, 20.616], [8.935, 10.86, 20.616], [6.58, 11.757, 20.616], [4.225, 12.654, 20.616], [1.869, 13.55, 20.616], [-0.486, 14.447, 20.616], [-2.841, 15.344, 20.616], [8.673, 13.252, 20.616], [6.318, 14.148, 20.616], [3.963, 15.045, 20.616], [1.608, 15.942, 20.616], [-0.748, 16.839, 20.616], [3.265, 7.671, 22.618], [3.003, 10.062, 22.618], [0.648, 10.959, 22.618], [-1.707, 11.856, 22.618], [-4.062, 12.753, 22.618], [5.62, 6.774, 22.618], [5.097, 11.557, 22.618], [2.742, 12.454, 22.618], [0.386, 13.351, 22.618], [-1.969, 14.248, 22.618], [-4.324, 15.145, 22.618], [5.359, 9.166, 22.618], [7.19, 13.052, 22.618], [4.835, 13.949, 22.618], [2.48, 14.846, 22.618], [0.125, 15.743, 22.618], [-2.23, 16.64, 22.618], [7.452, 10.66, 22.618], [0.91, 8.568, 22.618], [-1.445, 9.465, 22.618], [2.218, 17.238, 22.618], [-0.137, 18.135, 22.618], [9.546, 12.155, 22.618]]}, "run_times": ["search of a film's placings with PET-MAD (200 atoms): 154 s on 16 vCPUs (AMD EPYC).", "r²SCAN+rVV10 relaxation of a slab (200 atoms): 989 s on 60 vCPUs (Intel Xeon).", "r²SCAN+rVV10 relaxation of a slab, 4 runs (92 to 108 atoms): 48 to 648 s each on 16 vCPUs (AMD EPYC, Intel Xeon).", "r²SCAN+rVV10 levels of a slab (200 atoms): 267 s on 60 vCPUs (AMD EPYC)."]}